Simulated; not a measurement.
{"formula": "Hf3Ge2", "space_group": "P4/mbm", "property": "an error bar on a formation energy", "method": {"name": "BEEF-vdW's ensemble, starting from the crystal as relaxed in r²SCAN", "program": "VASP 6.6.1", "settings": {"compare": "elements"}, "run_in": "BEEF-vdW", "as_run": ["Energies in BEEF-vdW, by VASP. Each spread is one standard deviation over its ensemble of functionals, with the structures and densities held.", "The crystal was relaxed again in BEEF-vdW, and its volume grew by 1.3%."], "by_quantity": ["formation energy: BEEF-vdW, with its ensemble's spread"], "in_general": "The crystal, its elements and competing phases are relaxed in BEEF-vdW, which has an ensemble of variants (Wellendorff et al., 2012). All variants are GGAs with the same dispersion, so their spread misses shared errors. Of our 124 nonmagnetic compounds, 65% had a measured enthalpy within one spread. BEEF-vdW's formation enthalpies averaged 0.18 eV per atom too shallow for insulators, 0.12 for carbides, nitrides and borides, and about right for intermetallics. VASP gives the energies, their parts, forces and stresses, and ASE makes the ensemble's members from the parts. Our own scripts step the structures to their minima, take differences between phases, and work out the members' spread and shares."}, "notes": ["Energies in BEEF-vdW, by VASP. Each spread is one standard deviation over its ensemble of functionals, with the structures and densities held.", "It wasn't set against any competing phase."], "structure": {"cell": {"a": 7.115, "c": 3.703}, "sites": [["Hf", "2a", 0, 0, 0], ["Hf", "4h", 0.1698, 0.6698, 0.5], ["Ge", "4g", 0.3692, 0.8692, 0]], "relaxed_in": "r²SCAN", "starting_structure": "a calculated one from the Materials Project"}, "values": {"formation_energy_in_BEEF-vdW_in_eV_per_atom": -0.651, "spread_of_the_formation_energy_over_BEEF-vdW's_ensemble_in_eV_per_atom": 0.137}, "notes_on_the_results": {"notes": ["The crystal was relaxed again in BEEF-vdW, and its volume grew by 1.3%.", "Formation energy: −0.651 eV per atom, with a spread of 0.137, from hcp Hf (space group P6_3/mmc) and Ge (space group Fd-3m)."], "on_the_method": {"uncertainty_of_the_calculation": {"formation energy": "0.14 eV per atom"}}}, "run_times": {"this_calculation": ["VASP, BEEF-vdW single point, 2 runs (10 atoms): 73 s (24 k-points, light settings) and 2.2 min (224 k-points) on 16 vCPUs (AMD EPYC).", "The learned potential PET-OMat, finite-difference Hessian to precondition DFT's relaxation, 2 runs (10 atoms): 9 s each on 4 vCPUs (AMD EPYC).", "VASP, BEEF-vdW relaxation, 2 runs (10 atoms, 3 steps): 5.6 min (224 k-points) and 5.6 min (108 k-points) on 16 vCPUs.", "VASP, BEEF-vdW single point with its error ensemble, 3 runs: from 20 s (2 atoms, 13×13×13 k-mesh) to 1.9 min (10 atoms, 224 k-points) on 16 vCPUs, summing to 3.5 min.", "Together these used 4.9 vCPU-hours."]}}